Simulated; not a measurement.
{"formula": "Cu3Ti4O12", "space_group": "Im-3", "property": "optical response and colour of a metal", "method": {"name": "r²SCAN", "program": "dft", "known_error": "In our tests on 21 metals, its reflectance near 633 nm missed the measured one by 4 percentage points in the median, but by 19 to 28 in copper, TiN and AuAl₂, and in an earlier test by 38 in VN."}, "notes": ["The spectrum is that of independent particles, without local fields or spin–orbit coupling. The free electrons' damping isn't calculated, but taken as 0.1 eV. The transitions between bands are smeared by 0.1 eV, and their lifetimes, which would smooth peaks and dips, are left out.", "A reflectance is a flat surface's at normal incidence, and the colour is that of its mirror reflection in daylight. They and ε are means over polarisations. The film is free-standing and has that mean ε, and the sunlight is AM1.5G. The sphere is far smaller than the wavelength, and a value for a range is a mean over photon energy. The dip is the lowest clear local minimum from 390 to 750 nm, and its place is only rough.", "These are the figures of the magnetic order that is given, and can change much with that order. The plasma energy and colour can be far off if the moments are false.", "The lowest plasmon is taken as the first energy at which ε₁ rises through zero with an ε₂ under 2, or under 5 if that zero is sharp. The strongest peak of energy loss can lie far higher.", "The remaining notes are on the crystal's structure and ground state.", "Without a U, r²SCAN can turn an insulating oxide or halide with moments into a metal.", "r²SCAN can give a metal moments that are too large, or that the real one lacks, and can choose the wrong order."], "caution": "The crystal's structure or ground state is in some doubt; see the notes after the results.", "values": {"unscreened_plasma_energy_of_free_electrons_eV": 1.73, "lowest_plasmon_eV": 0.59, "interband_onset_eV": 1.16, "width_of_clear_window_above_plasmon_eV": 0.58, "reflectance_percent": {"450 nm": 23, "550 nm": 27, "633 nm": 29, "650 nm": 28}, "permittivity_at_633_nm": {"ε1": 9.0, "ε2": 4.8}, "dip_in_reflectance": {"wavelength_nm": 460, "reflectance_percent": 22}, "interband_ε2": {"0.5 eV": 0.0, "0.75 eV": 0.0, "1 eV": 0.34, "1.25 eV": 1.5, "1.5 eV": 3.6, "2 eV": 5.3, "3 eV": 3.8, "5 eV": 3.8}, "colour_CIELAB": {"L*": 59, "a*": 2, "b*": 6, "C*": 6}, "sunlight_absorbed_by_an_opaque_piece_percent": 74, "daylight_through_a_10_nm_film_percent": 56, "absorption_of_a_small_sphere_in_water_um2_per_um3": {"400 to 700 nm": 8.2, "700 to 1350 nm": 2.4}, "mean_interband_ε2_from_800_to_2500_nm": 1.0}, "structure": {"cell": {"a": 7.312}, "sites": [["Cu", "6b", 0, 0.5, 0.5], ["Ti", "8c", 0.25, 0.25, 0.25], ["O", "24g", 0, 0.177, 0.3163]], "relaxed_in": "r²SCAN", "starting_structure": "a calculated one from the Materials Project"}, "ground_state": {"method": "r²SCAN", "program": "dft", "energy_above_hull_meV_per_atom": 62, "magnetic_order": "ferromagnetic", "kind_of_order_is_decided_in_this_method": false}, "notes_on_the_results": {"notes": ["With the transitions between bands, the lowest plasmon lies at 0.59 eV, where the mean ε₁ rises through zero and ε₂, with the free electrons' part, is 1.4.", "Up to 8 eV, the mean ε₂ of the transitions between bands has local peaks of 5.9 at 2.2 eV, 10 at 4.2 eV and 5.2 at 6.6 eV. It first reaches 1 at 1.16 eV. It stays under 1 from the plasmon up to 1.16 eV, which is a clear window of 0.58 eV.", "Between 0.5 and 5 eV, a small sphere of it in water absorbs with its most prominent peak at 4.83 eV, where its cross-section for each volume is 79 μm² per μm³ and ε is −0.57 + 4.7i. The sphere's plasmon needs ε₁ near −3.5 and a small ε₂.", "The remaining notes are on the crystal's structure and ground state.", "The magnetic order is undecided, since the lowest states are too close to rank with confidence."]}, "run_times": {"this_property": ["r²SCAN single point with independent-particle optics (19 atoms, 8×8×8 k-mesh, 86 empty bands, spin-polarised): 6.2 min on 16 vCPUs (AMD EPYC)."]}}